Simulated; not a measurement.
{"series": "Core levels after adsorption of SiMe3(NMe2) on Si(100)", "what_changes": "how the surface is ended", "about": "These values are gathered from the members' own records, and the series may have further members that aren't given here. A pair of members is compared in the methods that have both. The methods disagree on it if two put it in opposite orders, each by more than any stated margin, and it's otherwise too close to tell if one is within that margin. Signs are counted likewise. A percentage is null where the mean size is within the margin. Agreement between methods doesn't show that they're right.", "quantities": [{"quantity": "Si 2p3/2 binding energy from the clean face's vacuum level, in eV", "methods_and_checks": ["Plane-wave PAW DFT in VASP 6.6.1, as the difference of total energies with and without a core hole, corrected on a surface for the hole's periodic images. Each functional takes the same structure, which r²SCAN+rVV10 in our DFT code relaxed, mostly from a learned potential's proposal. Each element's binding energies are tied to one measured line, so the functionals' agreement on their size shows little, and it's their changes between members that test them. The runs have a frozen core, and on our test molecules r²SCAN's 2p shifts of Al, Si, P and S were on average 6 to 7% larger than all-electron PySCF's, by up to 0.6 eV, and some metals' were off by as large a share or more. A small shift whose initial- and final-state parts nearly cancel can be off by a larger one. A member with unlike atoms of an element gives the sort that its note names. Unless the quantity names an element, that atom can be of another element from one member to the next, as the one that binds comes first. Outside metals each face has its own zero, its vacuum level, so a change of binding energy between faces includes that of their potentials, and spectra wouldn't show it as it stands. Members can differ in their site and coverage, and their own records have the known errors."], "members": [{"member": "bare Si(100), with buckled dimers (p(2×2))", "note": "2p3/2 of Si in SiMe3(NMe2), bonded to 3 C and N; its sort is unchecked against measurements", "r²SCAN": 106.7, "HSE06": 106.7, "PBEsol": 106.59}, {"member": "Si(100)-(2×1), with one F on each dimer atom", "note": "2p3/2 of Si in SiMe3(NMe2), bonded to 3 C and N; its sort is unchecked against measurements", "r²SCAN": 107.26, "HSE06": 107.33, "PBEsol": 107.17}, {"member": "Si(100)-(2×1), with one OH and one H on each dimer, and every OH on the same side of the row", "note": "2p3/2 of Si in SiMe3(NMe2) (which has no bond to the surface), bonded to N and 3 C; its sort is unchecked against measurements", "r²SCAN": 105.45, "HSE06": 105.47, "PBEsol": 105.41}], "agreement": {"margin": 0.1, "all methods": {"on_each_member's_sign": {"agree": 3, "disagree": 0}, "on_each_pair's_order": {"agree": 3, "disagree": 0}}, "HSE06 against r²SCAN": {"on_each_member's_sign": {"agree": 3, "disagree": 0}, "on_each_pair's_order": {"agree": 3, "disagree": 0}, "mean_difference": 0.03, "mean_absolute_difference_as_percent_of_the_mean_size": 0.0, "mean_absolute_difference_in_changes_between_members_as_percent_of_their_mean_size": 3.9}, "PBEsol against r²SCAN": {"on_each_member's_sign": {"agree": 3, "disagree": 0}, "on_each_pair's_order": {"agree": 3, "disagree": 0}, "mean_difference": -0.08, "mean_absolute_difference_as_percent_of_the_mean_size": 0.1, "mean_absolute_difference_in_changes_between_members_as_percent_of_their_mean_size": 3.9}}}, {"quantity": "shift from free SiMe3(NMe2)'s Si bonded to N and 3 C, in eV", "methods_and_checks": ["Plane-wave PAW DFT in VASP 6.6.1, as the difference of total energies with and without a core hole, corrected on a surface for the hole's periodic images. Each functional takes the same structure, which r²SCAN+rVV10 in our DFT code relaxed, mostly from a learned potential's proposal. Each element's binding energies are tied to one measured line, so the functionals' agreement on their size shows little, and it's their changes between members that test them. The runs have a frozen core, and on our test molecules r²SCAN's 2p shifts of Al, Si, P and S were on average 6 to 7% larger than all-electron PySCF's, by up to 0.6 eV, and some metals' were off by as large a share or more. A small shift whose initial- and final-state parts nearly cancel can be off by a larger one. A member with unlike atoms of an element gives the sort that its note names. Unless the quantity names an element, that atom can be of another element from one member to the next, as the one that binds comes first. Outside metals each face has its own zero, its vacuum level, so a change of binding energy between faces includes that of their potentials, and spectra wouldn't show it as it stands. Members can differ in their site and coverage, and their own records have the known errors."], "members": [{"member": "bare Si(100), with buckled dimers (p(2×2))", "note": "2p3/2 of Si in SiMe3(NMe2), bonded to 3 C and N; counted from free SiMe3(NMe2)'s Si bonded to N and 3 C; its sort is unchecked against measurements", "r²SCAN": 0.84, "HSE06": 0.82, "PBEsol": 0.73}, {"member": "Si(100)-(2×1), with one F on each dimer atom", "note": "2p3/2 of Si in SiMe3(NMe2), bonded to 3 C and N; counted from free SiMe3(NMe2)'s Si bonded to N and 3 C; its sort is unchecked against measurements", "r²SCAN": 1.41, "HSE06": 1.45, "PBEsol": 1.31}, {"member": "Si(100)-(2×1), with one OH and one H on each dimer, and every OH on the same side of the row", "note": "2p3/2 of Si in SiMe3(NMe2) (which has no bond to the surface), bonded to N and 3 C; counted from free SiMe3(NMe2)'s Si bonded to N and 3 C; its sort is unchecked against measurements", "r²SCAN": -0.41, "HSE06": -0.41, "PBEsol": -0.45}], "agreement": {"margin": 0.1, "all methods": {"on_each_member's_sign": {"agree": 3, "disagree": 0}, "on_each_pair's_order": {"agree": 3, "disagree": 0}}, "HSE06 against r²SCAN": {"on_each_member's_sign": {"agree": 3, "disagree": 0}, "on_each_pair's_order": {"agree": 3, "disagree": 0}, "mean_difference": 0.00667, "mean_absolute_difference_as_percent_of_the_mean_size": 2.3, "mean_absolute_difference_in_changes_between_members_as_percent_of_their_mean_size": 3.3}, "PBEsol against r²SCAN": {"on_each_member's_sign": {"agree": 3, "disagree": 0}, "on_each_pair's_order": {"agree": 3, "disagree": 0}, "mean_difference": -0.0833, "mean_absolute_difference_as_percent_of_the_mean_size": 9.4, "mean_absolute_difference_in_changes_between_members_as_percent_of_their_mean_size": 3.8}}}, {"quantity": "N 1s binding energy from the clean face's vacuum level, in eV", "methods_and_checks": ["Plane-wave PAW DFT in VASP 6.6.1, as the difference of total energies with and without a core hole, corrected on a surface for the hole's periodic images. Each functional takes the same structure, which r²SCAN+rVV10 in our DFT code relaxed, mostly from a learned potential's proposal. Each element's binding energies are tied to one measured line, so the functionals' agreement on their size shows little, and it's their changes between members that test them. The runs have a frozen core, and on our test molecules r²SCAN's 2p shifts of Al, Si, P and S were on average 6 to 7% larger than all-electron PySCF's, by up to 0.6 eV, and some metals' were off by as large a share or more. A small shift whose initial- and final-state parts nearly cancel can be off by a larger one. A member with unlike atoms of an element gives the sort that its note names. Unless the quantity names an element, that atom can be of another element from one member to the next, as the one that binds comes first. Outside metals each face has its own zero, its vacuum level, so a change of binding energy between faces includes that of their potentials, and spectra wouldn't show it as it stands. Members can differ in their site and coverage, and their own records have the known errors."], "members": [{"member": "bare Si(100), with buckled dimers (p(2×2))", "note": "1s of N in SiMe3(NMe2), bonded to 2 C and Si, and to Si of the surface; its sort is unchecked against measurements", "r²SCAN": 405.44, "HSE06": 405.49, "PBEsol": 405.45}, {"member": "Si(100)-(2×1), with one F on each dimer atom", "note": "1s of N in SiMe3(NMe2), bonded to 2 C and Si, and to Si of the surface; its sort is unchecked against measurements", "r²SCAN": 406.16, "HSE06": 406.29, "PBEsol": 406.19}, {"member": "Si(100)-(2×1), with one OH and one H on each dimer, and every OH on the same side of the row", "note": "1s of N in SiMe3(NMe2) (which has no bond to the surface), bonded to 2 C and Si; its sort is unchecked against measurements", "r²SCAN": 403.59, "HSE06": 403.64, "PBEsol": 403.72}], "agreement": {"margin": 0.1, "all methods": {"on_each_member's_sign": {"agree": 3, "disagree": 0}, "on_each_pair's_order": {"agree": 3, "disagree": 0}}, "HSE06 against r²SCAN": {"on_each_member's_sign": {"agree": 3, "disagree": 0}, "on_each_pair's_order": {"agree": 3, "disagree": 0}, "mean_difference": 0.0767, "mean_absolute_difference_as_percent_of_the_mean_size": 0.0, "mean_absolute_difference_in_changes_between_members_as_percent_of_their_mean_size": 3.1}, "PBEsol against r²SCAN": {"on_each_member's_sign": {"agree": 3, "disagree": 0}, "on_each_pair's_order": {"agree": 3, "disagree": 0}, "mean_difference": 0.0567, "mean_absolute_difference_as_percent_of_the_mean_size": 0.0, "mean_absolute_difference_in_changes_between_members_as_percent_of_their_mean_size": 4.7}}}, {"quantity": "shift from free SiMe3(NMe2)'s N bonded to 2 C and Si, in eV", "methods_and_checks": ["Plane-wave PAW DFT in VASP 6.6.1, as the difference of total energies with and without a core hole, corrected on a surface for the hole's periodic images. Each functional takes the same structure, which r²SCAN+rVV10 in our DFT code relaxed, mostly from a learned potential's proposal. Each element's binding energies are tied to one measured line, so the functionals' agreement on their size shows little, and it's their changes between members that test them. The runs have a frozen core, and on our test molecules r²SCAN's 2p shifts of Al, Si, P and S were on average 6 to 7% larger than all-electron PySCF's, by up to 0.6 eV, and some metals' were off by as large a share or more. A small shift whose initial- and final-state parts nearly cancel can be off by a larger one. A member with unlike atoms of an element gives the sort that its note names. Unless the quantity names an element, that atom can be of another element from one member to the next, as the one that binds comes first. Outside metals each face has its own zero, its vacuum level, so a change of binding energy between faces includes that of their potentials, and spectra wouldn't show it as it stands. Members can differ in their site and coverage, and their own records have the known errors."], "members": [{"member": "bare Si(100), with buckled dimers (p(2×2))", "note": "1s of N in SiMe3(NMe2), bonded to 2 C and Si, and to Si of the surface; counted from free SiMe3(NMe2)'s N bonded to 2 C and Si; its sort is unchecked against measurements", "r²SCAN": 1.71, "HSE06": 1.72, "PBEsol": 1.56}, {"member": "Si(100)-(2×1), with one F on each dimer atom", "note": "1s of N in SiMe3(NMe2), bonded to 2 C and Si, and to Si of the surface; counted from free SiMe3(NMe2)'s N bonded to 2 C and Si; its sort is unchecked against measurements", "r²SCAN": 2.43, "HSE06": 2.52, "PBEsol": 2.3}, {"member": "Si(100)-(2×1), with one OH and one H on each dimer, and every OH on the same side of the row", "note": "1s of N in SiMe3(NMe2) (which has no bond to the surface), bonded to 2 C and Si; counted from free SiMe3(NMe2)'s N bonded to 2 C and Si; its sort is unchecked against measurements", "r²SCAN": -0.14, "HSE06": -0.13, "PBEsol": -0.17}], "agreement": {"margin": 0.1, "all methods": {"on_each_member's_sign": {"agree": 3, "disagree": 0}, "on_each_pair's_order": {"agree": 3, "disagree": 0}}, "HSE06 against r²SCAN": {"on_each_member's_sign": {"agree": 3, "disagree": 0}, "on_each_pair's_order": {"agree": 3, "disagree": 0}, "mean_difference": 0.0367, "mean_absolute_difference_as_percent_of_the_mean_size": 2.6, "mean_absolute_difference_in_changes_between_members_as_percent_of_their_mean_size": 3.1}, "PBEsol against r²SCAN": {"on_each_member's_sign": {"agree": 3, "disagree": 0}, "on_each_pair's_order": {"agree": 3, "disagree": 0}, "mean_difference": -0.103, "mean_absolute_difference_as_percent_of_the_mean_size": 7.2, "mean_absolute_difference_in_changes_between_members_as_percent_of_their_mean_size": 4.7}}}, {"quantity": "C 1s binding energy from the clean face's vacuum level, in eV", "methods_and_checks": ["Plane-wave PAW DFT in VASP 6.6.1, as the difference of total energies with and without a core hole, corrected on a surface for the hole's periodic images. Each functional takes the same structure, which r²SCAN+rVV10 in our DFT code relaxed, mostly from a learned potential's proposal. Each element's binding energies are tied to one measured line, so the functionals' agreement on their size shows little, and it's their changes between members that test them. The runs have a frozen core, and on our test molecules r²SCAN's 2p shifts of Al, Si, P and S were on average 6 to 7% larger than all-electron PySCF's, by up to 0.6 eV, and some metals' were off by as large a share or more. A small shift whose initial- and final-state parts nearly cancel can be off by a larger one. A member with unlike atoms of an element gives the sort that its note names. Unless the quantity names an element, that atom can be of another element from one member to the next, as the one that binds comes first. Outside metals each face has its own zero, its vacuum level, so a change of binding energy between faces includes that of their potentials, and spectra wouldn't show it as it stands. Members can differ in their site and coverage, and their own records have the known errors."], "members": [{"member": "bare Si(100), with buckled dimers (p(2×2))", "note": "1s of C in SiMe3(NMe2), bonded to 3 H and N; its sort is unchecked against measurements", "r²SCAN": 291.13, "HSE06": 291.13, "PBEsol": 291.01}, {"member": "Si(100)-(2×1), with one F on each dimer atom", "note": "1s of C in SiMe3(NMe2), bonded to 3 H and N; its sort is unchecked against measurements", "r²SCAN": 292.08, "HSE06": 292.15, "PBEsol": 291.95}, {"member": "Si(100)-(2×1), with one OH and one H on each dimer, and every OH on the same side of the row", "note": "1s of C in SiMe3(NMe2) (which has no bond to the surface), bonded to 3 H and Si; its sort is unchecked against measurements", "r²SCAN": 289.15, "HSE06": 289.18, "PBEsol": 289.17}]}, {"quantity": "shift from free SiMe3(NMe2)'s C bonded to 3 H and N, in eV", "methods_and_checks": ["Plane-wave PAW DFT in VASP 6.6.1, as the difference of total energies with and without a core hole, corrected on a surface for the hole's periodic images. Each functional takes the same structure, which r²SCAN+rVV10 in our DFT code relaxed, mostly from a learned potential's proposal. Each element's binding energies are tied to one measured line, so the functionals' agreement on their size shows little, and it's their changes between members that test them. The runs have a frozen core, and on our test molecules r²SCAN's 2p shifts of Al, Si, P and S were on average 6 to 7% larger than all-electron PySCF's, by up to 0.6 eV, and some metals' were off by as large a share or more. A small shift whose initial- and final-state parts nearly cancel can be off by a larger one. A member with unlike atoms of an element gives the sort that its note names. Unless the quantity names an element, that atom can be of another element from one member to the next, as the one that binds comes first. Outside metals each face has its own zero, its vacuum level, so a change of binding energy between faces includes that of their potentials, and spectra wouldn't show it as it stands. Members can differ in their site and coverage, and their own records have the known errors."], "members": [{"member": "bare Si(100), with buckled dimers (p(2×2))", "note": "1s of C in SiMe3(NMe2), bonded to 3 H and N; counted from free SiMe3(NMe2)'s C bonded to 3 H and N; its sort is unchecked against measurements", "r²SCAN": -0.03, "HSE06": -0.05, "PBEsol": -0.14}, {"member": "Si(100)-(2×1), with one F on each dimer atom", "note": "1s of C in SiMe3(NMe2), bonded to 3 H and N; counted from free SiMe3(NMe2)'s C bonded to 3 H and N; its sort is unchecked against measurements", "r²SCAN": 0.92, "HSE06": 0.98, "PBEsol": 0.8}, {"member": "Si(100)-(2×1), with one OH and one H on each dimer, and every OH on the same side of the row", "note": "1s of C in SiMe3(NMe2) (which has no bond to the surface), bonded to 3 H and N; counted from free SiMe3(NMe2)'s C bonded to 3 H and N; its sort is unchecked against measurements", "r²SCAN": -0.79, "HSE06": -0.78, "PBEsol": -0.84}], "agreement": {"margin": 0.1, "all methods": {"on_each_member's_sign": {"agree": 2, "disagree": 0, "too_close_to_tell": 1}, "on_each_pair's_order": {"agree": 3, "disagree": 0}}, "HSE06 against r²SCAN": {"on_each_member's_sign": {"agree": 2, "disagree": 0, "too_close_to_tell": 1}, "on_each_pair's_order": {"agree": 3, "disagree": 0}, "mean_difference": 0.0167, "mean_absolute_difference_as_percent_of_the_mean_size": 5.2, "mean_absolute_difference_in_changes_between_members_as_percent_of_their_mean_size": 4.7}, "PBEsol against r²SCAN": {"on_each_member's_sign": {"agree": 2, "disagree": 0, "too_close_to_tell": 1}, "on_each_pair's_order": {"agree": 3, "disagree": 0}, "mean_difference": -0.0933, "mean_absolute_difference_as_percent_of_the_mean_size": 16.1, "mean_absolute_difference_in_changes_between_members_as_percent_of_their_mean_size": 4.1}}}, {"quantity": "shift from free SiMe3(NMe2)'s C bonded to 3 H and Si, in eV", "methods_and_checks": ["Plane-wave PAW DFT in VASP 6.6.1, as the difference of total energies with and without a core hole, corrected on a surface for the hole's periodic images. Each functional takes the same structure, which r²SCAN+rVV10 in our DFT code relaxed, mostly from a learned potential's proposal. Each element's binding energies are tied to one measured line, so the functionals' agreement on their size shows little, and it's their changes between members that test them. The runs have a frozen core, and on our test molecules r²SCAN's 2p shifts of Al, Si, P and S were on average 6 to 7% larger than all-electron PySCF's, by up to 0.6 eV, and some metals' were off by as large a share or more. A small shift whose initial- and final-state parts nearly cancel can be off by a larger one. A member with unlike atoms of an element gives the sort that its note names. Unless the quantity names an element, that atom can be of another element from one member to the next, as the one that binds comes first. Outside metals each face has its own zero, its vacuum level, so a change of binding energy between faces includes that of their potentials, and spectra wouldn't show it as it stands. Members can differ in their site and coverage, and their own records have the known errors."], "members": [{"member": "bare Si(100), with buckled dimers (p(2×2))", "note": "1s of C in SiMe3(NMe2), bonded to 3 H and Si; counted from free SiMe3(NMe2)'s C bonded to 3 H and Si; its sort is unchecked against measurements", "r²SCAN": 0.02, "HSE06": -0.02, "PBEsol": -0.09}, {"member": "Si(100)-(2×1), with one F on each dimer atom", "note": "1s of C in SiMe3(NMe2), bonded to 3 H and Si; counted from free SiMe3(NMe2)'s C bonded to 3 H and Si; its sort is unchecked against measurements", "r²SCAN": 0.7, "HSE06": 0.72, "PBEsol": 0.6}, {"member": "Si(100)-(2×1), with one OH and one H on each dimer, and every OH on the same side of the row", "note": "1s of C in SiMe3(NMe2) (which has no bond to the surface), bonded to 3 H and Si; counted from free SiMe3(NMe2)'s C bonded to 3 H and Si; its sort is unchecked against measurements", "r²SCAN": -0.52, "HSE06": -0.52, "PBEsol": -0.57}], "agreement": {"margin": 0.1, "all methods": {"on_each_member's_sign": {"agree": 2, "disagree": 0, "too_close_to_tell": 1}, "on_each_pair's_order": {"agree": 3, "disagree": 0}}, "HSE06 against r²SCAN": {"on_each_member's_sign": {"agree": 2, "disagree": 0, "too_close_to_tell": 1}, "on_each_pair's_order": {"agree": 3, "disagree": 0}, "mean_difference": -0.00667, "mean_absolute_difference_as_percent_of_the_mean_size": 4.8, "mean_absolute_difference_in_changes_between_members_as_percent_of_their_mean_size": 4.9}, "PBEsol against r²SCAN": {"on_each_member's_sign": {"agree": 2, "disagree": 0, "too_close_to_tell": 1}, "on_each_pair's_order": {"agree": 3, "disagree": 0}, "mean_difference": -0.0867, "mean_absolute_difference_as_percent_of_the_mean_size": 21.0, "mean_absolute_difference_in_changes_between_members_as_percent_of_their_mean_size": 4.9}}}, {"quantity": "shift from the substrate's own line, of a surface atom that the species has changed, in eV", "methods_and_checks": ["Plane-wave PAW DFT in VASP 6.6.1, as the difference of total energies with and without a core hole, corrected on a surface for the hole's periodic images. Each functional takes the same structure, which r²SCAN+rVV10 in our DFT code relaxed, mostly from a learned potential's proposal. Each element's binding energies are tied to one measured line, so the functionals' agreement on their size shows little, and it's their changes between members that test them. The runs have a frozen core, and on our test molecules r²SCAN's 2p shifts of Al, Si, P and S were on average 6 to 7% larger than all-electron PySCF's, by up to 0.6 eV, and some metals' were off by as large a share or more. A small shift whose initial- and final-state parts nearly cancel can be off by a larger one. A member with unlike atoms of an element gives the sort that its note names. Unless the quantity names an element, that atom can be of another element from one member to the next, as the one that binds comes first. Outside metals each face has its own zero, its vacuum level, so a change of binding energy between faces includes that of their potentials, and spectra wouldn't show it as it stands. Members can differ in their site and coverage, and their own records have the known errors."], "members": [{"member": "bare Si(100), with buckled dimers (p(2×2))", "note": "2p3/2 of surface Si bonded to 3 Si, and to N of the species; its sort is unchecked against measurements", "r²SCAN": 0.82, "HSE06": 0.85, "PBEsol": 0.76}, {"member": "Si(100)-(2×1), with one F on each dimer atom", "note": "2p3/2 of surface Si bonded to F and 2 Si, and to N of the species; its sort is unchecked against measurements", "r²SCAN": 1.46, "HSE06": 1.5, "PBEsol": 1.32}], "agreement": {"margin": 0.1, "all methods": {"on_each_member's_sign": {"agree": 2, "disagree": 0}, "on_each_pair's_order": {"agree": 1, "disagree": 0}}, "HSE06 against r²SCAN": {"on_each_member's_sign": {"agree": 2, "disagree": 0}, "on_each_pair's_order": {"agree": 1, "disagree": 0}, "mean_difference": 0.035, "mean_absolute_difference_as_percent_of_the_mean_size": 3.1, "mean_absolute_difference_in_changes_between_members_as_percent_of_their_mean_size": 1.6}, "PBEsol against r²SCAN": {"on_each_member's_sign": {"agree": 2, "disagree": 0}, "on_each_pair's_order": {"agree": 1, "disagree": 0}, "mean_difference": -0.1, "mean_absolute_difference_as_percent_of_the_mean_size": 8.8, "mean_absolute_difference_in_changes_between_members_as_percent_of_their_mean_size": 12.5}}}]}